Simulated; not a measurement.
{"material": "Ta(110) on Pd₂Si(11−21) (Fe₂P structure)", "family": "metal films on ceramics with which they would react", "design": {"metal": "Ta(110)", "substrate": "Pd2Si(11-21)"}, "interface": "Ta(110) on Pd₂Si(11−21) (Fe₂P structure)", "metal_structure": "bcc", "model": "A clean film on a clean face, at 0 K. It is strained to a common cell with at least six of its atoms to a layer, and never to a smaller one or a multiple of that, even where the two lattices match, so it usually meets the face at many different sites. The work of adhesion is the work to part them, or twice the metal's surface energy if that is less. The contact angle follows from it by the Young–Dupré equation.", "method": "r²SCAN+rVV10 with PAW at 450 eV, in the DFT code. The learned potential PET-MAD searched for the face's reconstruction and the film's placing, and DFT relaxed the lowest that it found, with the ceramic's lower half held and the film's outer layers rigid. There is no dipole correction. Each material's crystal and surface energy, and an insulator's band edges, were calculated once beforehand, and aren't among this design's timed runs.", "check_against_measurements": {"summary": "This method failed its check. On 45 pairs that would react, changes in the work of adhesion were 1.3 J/m² from those of liquid drops, mostly read at second hand, where 0.45 was allowed and predicting none gives 0.94. Under half of the large changes had the right sign. The drops' works were divided by 0.78, for temperature. A real drop lies on the products of its reaction, while this film lies on the unreacted crystal. The angle was not scored, and the height and any barrier are unchecked.", "properties": {}}, "work_of_adhesion_J_per_m2": 4.1, "work_to_part_J_per_m2": 4.1, "work_to_part_before_sides_relax_J_per_m2": 4.49, "work_to_part_by_PET_MAD_J_per_m2": 3.45, "given_back_as_sides_relax_J_per_m2": {"film": 0.11, "ceramic": 0.28}, "contact_angle_degrees": 64, "metal_surface_energy_J_per_m2": 2.86, "ceramic_surface_energy_mean_of_both_faces_J_per_m2": 1.76, "first_layer_above_highest_ceramic_atom_angstrom": 2.02, "first_layer_to_nearest_ceramic_atom": {"Ta–Si": {"least_angstrom": 2.52, "mean_angstrom": 2.88, "film_atoms": 14, "film_atoms_near_the_least": 8, "near_means_within_angstrom": 0.35}, "Ta–Pd": {"least_angstrom": 2.56, "mean_angstrom": 2.8, "film_atoms": 14, "film_atoms_near_the_least": 10, "near_means_within_angstrom": 0.35}}, "in_the_top_angstrom_of_a_cell_of_the_bare_face": "3 Si and 6 Pd", "area_angstrom2": 106.2, "film_principal_strains": [0.0446, -0.054], "angle_as_laid_between_film_shortest_in_plane_bond_and_face_shortest_repeat_degrees": 20.3, "k_mesh": [4, 2, 1], "crystals": ["Pd₂Si is indexed in P-62m, with a = 6.460 Å, c = 3.479 Å, as DFT relaxed it. It started from the Crystallography Open Database's entry 9017376, which PET-MAD relaxed first."], "structure_relaxed_by_PET_MAD": {"cell_angstrom": [[-1.195, 7.239, 0.0], [-14.675, 0.0, 0.0], [0.0, 0.0, 28.251]], "elements": ["Si", "Si", "Pd", "Pd", "Pd", "Pd", "Pd", "Pd", "Pd", "Pd", "Pd", "Pd", "Pd", "Pd", "Si", "Si", "Si", "Si", "Si", "Si", "Pd", "Pd", "Pd", "Pd", "Pd", "Pd", "Pd", "Pd", "Pd", "Pd", "Pd", "Pd", "Si", "Si", "Si", "Si", "Si", "Si", "Pd", "Pd", "Pd", "Pd", "Pd", "Pd", "Pd", "Pd", "Pd", "Pd", "Pd", "Pd", "Si", "Si", "Si", "Si", "Si", "Si", "Pd", "Pd", "Pd", "Pd", "Pd", "Pd", "Pd", "Pd", "Pd", "Pd", "Pd", "Pd", "Si", "Si", "Si", "Si", "Ta", "Ta", "Ta", "Ta", "Ta", "Ta", "Ta", "Ta", "Ta", "Ta", "Ta", "Ta", "Ta", "Ta", "Ta", "Ta", "Ta", "Ta", "Ta", "Ta", "Ta", "Ta", "Ta", "Ta", "Ta", "Ta", "Ta", "Ta", "Ta", "Ta", "Ta", "Ta", "Ta", "Ta", "Ta", "Ta", "Ta", "Ta", "Ta", "Ta", "Ta", "Ta", "Ta", "Ta", "Ta", "Ta", "Ta", "Ta", "Ta", "Ta", "Ta", "Ta", "Ta", "Ta", "Ta", "Ta"], "positions_angstrom": [[-2.716, 5.429, 5.525], [-10.053, 5.429, 5.525], [-1.208, 7.215, 5.5], [-8.545, 7.215, 5.5], [-5.595, 2.074, 5.972], [-12.932, 2.074, 5.972], [-5.034, 4.941, 5.963], [-12.371, 4.941, 5.963], [-2.824, 3.063, 5.966], [-10.161, 3.063, 5.966], [-2.591, 0.247, 6.527], [-9.928, 0.247, 6.527], [-7.85, 4.726, 6.533], [-15.187, 4.726, 6.533], [-0.731, 2.037, 6.469], [-8.068, 2.037, 6.469], [-6.381, 6.849, 6.421], [-13.719, 6.849, 6.421], [-4.485, 3.353, 7.716], [-11.822, 3.353, 7.716], [-2.925, 5.198, 7.933], [-10.262, 5.198, 7.933], [-7.305, 0.107, 8.315], [-14.642, 0.107, 8.315], [-6.812, 2.895, 8.343], [-14.149, 2.895, 8.343], [-4.584, 0.98, 8.31], [-11.921, 0.98, 8.31], [-2.254, 2.586, 8.727], [-9.591, 2.586, 8.727], [-5.613, 5.437, 8.727], [-12.95, 5.437, 8.727], [-3.669, 7.206, 8.978], [-11.006, 7.206, 8.978], [-0.825, 4.793, 8.978], [-8.162, 4.793, 8.978], [-6.173, 1.365, 10.083], [-13.487, 1.394, 10.173], [-4.584, 3.204, 10.216], [-11.912, 3.27, 10.222], [-2.858, 5.357, 10.843], [-10.166, 5.36, 10.802], [-1.106, 0.909, 10.739], [-8.511, 0.93, 10.726], [-7.476, 6.252, 10.67], [-14.818, 6.26, 10.707], [-7.342, 3.482, 11.155], [-14.617, 3.454, 11.161], [-3.844, 0.43, 11.069], [-11.279, 0.647, 11.102], [-5.376, 5.177, 11.362], [-12.626, 5.366, 11.298], [-2.38, 2.896, 11.259], [-9.841, 2.854, 11.42], [-1.735, 6.606, 12.716], [-9.085, 6.658, 12.608], [-6.159, 1.241, 12.46], [-13.528, 1.185, 12.758], [-4.144, 3.063, 13.007], [-12.111, 3.671, 13.086], [-4.169, 5.927, 13.388], [-11.348, 6.416, 13.317], [-1.749, 4.309, 13.337], [-9.368, 4.283, 13.351], [-7.0, 5.776, 13.328], [-14.067, 5.82, 13.327], [-1.75, 1.345, 13.398], [-8.618, 1.618, 13.453], [-6.53, 3.379, 13.58], [-14.414, 3.135, 13.682], [-4.283, 0.686, 13.692], [-11.172, 1.438, 13.556], [-16.029, 2.802, 15.786], [-17.484, 5.358, 15.754], [-19.266, 3.293, 15.665], [-18.898, 7.962, 15.861], [-20.653, 5.888, 15.75], [-22.546, 3.857, 15.72], [-22.216, 8.478, 15.529], [-24.001, 6.438, 15.563], [-25.736, 4.383, 15.624], [-25.563, 9.009, 15.811], [-27.293, 6.904, 15.685], [-28.99, 4.83, 15.758], [-28.665, 9.497, 15.65], [-15.773, 7.464, 15.539], [-14.4, 2.542, 18.043], [-15.914, 5.1, 18.063], [-17.672, 3.037, 18.058], [-17.321, 7.697, 18.06], [-19.125, 5.644, 18.058], [-20.895, 3.581, 18.0], [-20.646, 8.218, 18.02], [-22.39, 6.158, 17.978], [-24.138, 4.09, 18.016], [-23.817, 8.743, 17.996], [-25.586, 6.688, 17.986], [-27.325, 4.618, 18.03], [-27.098, 9.255, 18.053], [-28.848, 7.175, 17.998], [-16.048, 2.794, 20.421], [-17.522, 5.38, 20.421], [-19.278, 3.311, 20.421], [-18.997, 7.965, 20.421], [-20.752, 5.897, 20.421], [-22.507, 3.828, 20.421], [-22.227, 8.482, 20.421], [-23.982, 6.414, 20.421], [-25.737, 4.345, 20.421], [-25.457, 8.999, 20.421], [-27.212, 6.931, 20.421], [-28.967, 4.862, 20.421], [-28.687, 9.516, 20.421], [-15.768, 7.448, 20.421], [-14.433, 2.535, 22.751], [-15.908, 5.121, 22.751], [-17.663, 3.052, 22.751], [-17.382, 7.706, 22.751], [-19.138, 5.638, 22.751], [-20.892, 3.57, 22.751], [-20.612, 8.224, 22.751], [-22.367, 6.155, 22.751], [-24.122, 4.087, 22.751], [-23.842, 8.741, 22.751], [-25.597, 6.672, 22.751], [-27.352, 4.604, 22.751], [-27.072, 9.258, 22.751], [-28.827, 7.189, 22.751]]}, "structure_relaxed_by_DFT": {"cell_angstrom": [[-1.195, 7.239, 0.0], [-14.675, 0.0, 0.0], [0.0, 0.0, 28.251]], "elements": ["Si", "Si", "Pd", "Pd", "Pd", "Pd", "Pd", "Pd", "Pd", "Pd", "Pd", "Pd", "Pd", "Pd", "Si", "Si", "Si", "Si", "Si", "Si", "Pd", "Pd", "Pd", "Pd", "Pd", "Pd", "Pd", "Pd", "Pd", "Pd", "Pd", "Pd", "Si", "Si", "Si", "Si", "Si", "Si", "Pd", "Pd", "Pd", "Pd", "Pd", "Pd", "Pd", "Pd", "Pd", "Pd", "Pd", "Pd", "Si", "Si", "Si", "Si", "Si", "Si", "Pd", "Pd", "Pd", "Pd", "Pd", "Pd", "Pd", "Pd", "Pd", "Pd", "Pd", "Pd", "Si", "Si", "Si", "Si", "Ta", "Ta", "Ta", "Ta", "Ta", "Ta", "Ta", "Ta", "Ta", "Ta", "Ta", "Ta", "Ta", "Ta", "Ta", "Ta", "Ta", "Ta", "Ta", "Ta", "Ta", "Ta", "Ta", "Ta", "Ta", "Ta", "Ta", "Ta", "Ta", "Ta", "Ta", "Ta", "Ta", "Ta", "Ta", "Ta", "Ta", "Ta", "Ta", "Ta", "Ta", "Ta", "Ta", "Ta", "Ta", "Ta", "Ta", "Ta", "Ta", "Ta", "Ta", "Ta", "Ta", "Ta", "Ta", "Ta"], "positions_angstrom": [[-2.716, 5.429, 5.525], [-10.053, 5.429, 5.525], [-1.208, 7.215, 5.5], [-8.545, 7.215, 5.5], [-5.595, 2.074, 5.972], [-12.932, 2.074, 5.972], [-5.034, 4.941, 5.963], [-12.371, 4.941, 5.963], [-2.824, 3.063, 5.966], [-10.161, 3.063, 5.966], [-2.591, 0.247, 6.527], [-9.928, 0.247, 6.527], [-7.85, 4.726, 6.533], [-15.187, 4.726, 6.533], [-0.731, 2.037, 6.469], [-8.068, 2.037, 6.469], [-6.381, 6.849, 6.421], [-13.719, 6.849, 6.421], [-4.485, 3.353, 7.716], [-11.822, 3.353, 7.716], [-2.925, 5.198, 7.933], [-10.262, 5.198, 7.933], [-7.305, 0.107, 8.315], [-14.642, 0.107, 8.315], [-6.812, 2.895, 8.343], [-14.149, 2.895, 8.343], [-4.584, 0.98, 8.31], [-11.921, 0.98, 8.31], [-2.254, 2.586, 8.727], [-9.591, 2.586, 8.727], [-5.613, 5.437, 8.727], [-12.95, 5.437, 8.727], [-3.669, 7.206, 8.978], [-11.006, 7.206, 8.978], [-0.825, 4.793, 8.978], [-8.162, 4.793, 8.978], [-6.182, 1.36, 10.068], [-13.49, 1.385, 10.157], [-4.584, 3.204, 10.223], [-11.907, 3.263, 10.217], [-2.873, 5.353, 10.86], [-10.162, 5.343, 10.812], [-1.108, 0.903, 10.734], [-8.515, 0.908, 10.727], [-7.476, 6.242, 10.669], [-14.823, 6.257, 10.706], [-7.364, 3.461, 11.123], [-14.631, 3.454, 11.133], [-3.852, 0.432, 11.043], [-11.285, 0.618, 11.074], [-5.372, 5.198, 11.289], [-12.621, 5.371, 11.256], [-2.375, 2.893, 11.236], [-9.822, 2.855, 11.35], [-1.743, 6.594, 12.685], [-9.078, 6.623, 12.61], [-6.189, 1.198, 12.446], [-13.546, 1.19, 12.746], [-4.13, 2.959, 13.027], [-12.127, 3.678, 13.072], [-4.171, 5.883, 13.384], [-11.356, 6.43, 13.286], [-1.773, 4.303, 13.315], [-9.386, 4.261, 13.347], [-6.997, 5.697, 13.309], [-14.067, 5.818, 13.313], [-1.758, 1.327, 13.375], [-8.645, 1.606, 13.437], [-6.558, 3.322, 13.507], [-14.428, 3.16, 13.625], [-4.292, 0.598, 13.6], [-11.185, 1.457, 13.482], [-16.051, 2.8, 15.73], [-17.474, 5.399, 15.709], [-19.297, 3.384, 15.624], [-18.923, 7.996, 15.787], [-20.68, 5.94, 15.72], [-22.551, 3.872, 15.655], [-22.218, 8.508, 15.475], [-24.016, 6.46, 15.517], [-25.745, 4.401, 15.568], [-25.572, 9.051, 15.754], [-27.303, 6.933, 15.621], [-29.004, 4.832, 15.722], [-28.675, 9.505, 15.591], [-15.758, 7.467, 15.492], [-14.404, 2.559, 18.012], [-15.922, 5.14, 18.031], [-17.686, 3.076, 18.007], [-17.345, 7.736, 18.005], [-19.129, 5.66, 18.018], [-20.909, 3.61, 17.965], [-20.652, 8.249, 17.985], [-22.393, 6.194, 17.951], [-24.139, 4.122, 17.96], [-23.834, 8.767, 17.955], [-25.593, 6.71, 17.952], [-27.332, 4.634, 17.985], [-27.1, 9.278, 18.015], [-28.85, 7.19, 17.961], [-16.053, 2.817, 20.332], [-17.528, 5.402, 20.332], [-19.283, 3.334, 20.332], [-19.003, 7.988, 20.332], [-20.758, 5.92, 20.332], [-22.513, 3.851, 20.332], [-22.233, 8.505, 20.332], [-23.988, 6.437, 20.332], [-25.743, 4.368, 20.332], [-25.463, 9.022, 20.332], [-27.218, 6.954, 20.332], [-28.973, 4.885, 20.332], [-28.693, 9.539, 20.332], [-15.773, 7.471, 20.332], [-14.438, 2.558, 22.662], [-15.913, 5.144, 22.662], [-17.668, 3.076, 22.662], [-17.388, 7.729, 22.662], [-19.143, 5.661, 22.662], [-20.898, 3.593, 22.662], [-20.618, 8.246, 22.662], [-22.373, 6.178, 22.662], [-24.128, 4.11, 22.662], [-23.848, 8.764, 22.662], [-25.603, 6.695, 22.662], [-27.358, 4.627, 22.662], [-27.078, 9.281, 22.662], [-28.833, 7.212, 22.662]]}, "notes_on_the_results": {"warnings": ["The ceramic itself would cleave for less than the work of adhesion, at 3.51 J/m².", "By PET-MAD's energies of known phases, these two would react, by 0.19 eV an atom. This is their contact before any new phase has grown."]}, "run_times": ["search of a film's placings with PET-MAD (128 atoms): 82 s on 16 vCPUs (AMD EPYC).", "r²SCAN+rVV10 relaxation of a slab, 5 runs (56 to 128 atoms): 48 to 1,999 s each on 16 vCPUs (AMD EPYC, Intel Xeon)."]}